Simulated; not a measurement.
{"reaction": "Hf(OH)2 → Hf(OH) + OH", "what": "Loss of OH from dihydroxohafnium as a radical, in the gas", "ligands": {"OH": "hydroxo"}, "about": "Each species is calculated as one uncharged molecule in vacuum, in its lowest form found, whatever its form in a real solid, liquid or vapour. Molecules are chosen to fill series, and some have never been made.", "series": ["Loss of OH from M(OH)2 as a radical, in the gas", "Loss of X from HfX2 as a radical, in the gas", "Loss of OH from Hf(OH)ₙ as a radical, in the gas"], "method": {"program": "The DFT code, in Gaussian basis sets, with all electrons and scalar relativity (X2C).", "structures": "Shapes, conformers and spins were searched with the learned potential OrbMol-v2. The lowest few of each spin were then relaxed in PBE0-D3(BJ), which also gave the harmonic vibrations. That used x2c-TZVPPall on C and H, and the energies' basis on other atoms.", "energies": "Single points on those structures, each with a search for lower electronic states, in x2c-TZVPPall (quadruple zeta from K on) with added diffuse functions, and with no counterpoise correction. Open shells are unrestricted, and so is a singlet where that lowers it. Each species has the spin that is lowest in ωB97M-V, which is the main method. ωB97M(2) is a double hybrid. Its second-order term can fail badly for a partly filled d shell, above all in the first row.", "CCSD(T)": "On restricted Hartree–Fock orbitals, in x2c-TZVPPall, plus MP2's change on going to x2c-QZVPPall with added diffuse functions. Hf to Hg instead have cc-pwCVTZ-PP and cc-pwCVQZ-PP, with core potentials. The valence is correlated, with any shells just under it, and the rest is frozen. It isn't extrapolated to a complete basis.", "thermal_terms": "An ideal gas at 1 bar, of rigid rotors with PBE0-D3(BJ)'s unscaled harmonic vibrations. The entropy of modes under about 100 cm⁻¹ is damped by Grimme's formula. Only one conformer counts, so entropies and free energies of floppy molecules are rough. All the methods share these terms, and the spin–orbit shift.", "charges_and_bond_orders": "Intrinsic charges and spin populations come from the DFT code's own form of intrinsic atomic orbitals, and bond orders are Wiberg–Mayer indices in similar orbitals.", "spin_orbit_coupling": "Its shift is that of self-consistent two-component PBE0, in a triple-zeta basis with spin–orbit core potentials on heavy atoms. A light degenerate radical has its first-order lowering instead, and a free F, Cl or Br atom has its hydride's shift plus that lowering (an atom's from the DFT code's built-in PBE atom)."}, "check_against_measurements": "This reaction counts as unchecked, as the check had too few cases like it. On 30 measured transition metals' bond enthalpies (nearly all to F, Cl or methyl, and none of them to Zr or Hf), ωB97M-V is off by a mean of 18 kJ/mol (4.8%), and passes the marks that were set beforehand.", "check_of_the_search": "Of 139 random reactions that were searched again, with 2.5 times the effort and other random starts, 0 of 263 species and 2 of 32 saddles came out over 4 kJ/mol lower. The largest fall in a barrier was 41 kJ/mol (13%). The reaction enthalpies moved by a mean of 0.1 kJ/mol (0.04%). That leaves out 1 whose repeat hadn't ended.", "doubts": ["Some of these results are doubtful; see the notes after them."], "products_less_reactants": {"enthalpy_at_298_K_kJ_per_mol": {"ωB97M-V": 552.2, "PBE0-D3(BJ)": 541.9, "r²SCAN-D4": 548.5, "ωB97M(2)": 563.2, "CCSD(T)": 564.2}, "agreement": "The 5 values agree on its sign. They span 22 kJ/mol, or 4% of ωB97M-V's.", "its_parts_kJ_per_mol": {"ωB97M-V electronic energy": 567.4, "spin–orbit shift": -7.6, "PBE0-D3(BJ) zero-point energy": -13.1, "heating to 298 K": 5.4}, "PBE0-D3(BJ)_entropy_at_298_K_J_per_mol_K": 145, "ωB97M-V_Gibbs_energy_at_1_bar_kJ_per_mol": {"298 K": 509, "500 K": 479, "700 K": 450}, "D3(BJ)_dispersion's_part_of_PBE0's_value_kJ_per_mol": 2.6}, "the_broken_bond_in_PBE0-D3(BJ)": {"ligand": "OH", "distances_Å": {"Hf–O": 1.893}, "bond_order": 1.12, "relaxed_force_constant_N_per_m": 396, "ligand's_intrinsic_charge_e": -0.36, "ligand's_Bader_charge_e": -0.7, "electronic_energy_to_part_the_unrelaxed_fragments_kJ_per_mol": 558, "their_relaxation_afterwards_kJ_per_mol": {"the rest": -2, "the ligand": -1}}, "ceilings_on_the_rate": {"method": "A rough ceiling, as no path was searched: the equilibrium constant, times the rate at which the two products would rejoin if every collision of hard spheres 5 Å across did so, and at most kT/h. A barrier to rejoining, a change of spin or the need to line up makes the real rate lower, perhaps by powers of ten. It's the forward rate alone, in the high-pressure limit, so a small molecule at a reactor's pressure can be far slower, and a surface far faster. The rates aren't checked against measurements, and an error of 10 kJ/mol changes one 8-fold at 300 °C. The methods share their entropies, whose error can be tenfold too, and isn't in the spread.", "200 °C": {"log10_of_the_rate_per_s": {"ωB97M-V": -43.4, "PBE0-D3(BJ)": -42.2, "r²SCAN-D4": -43.0, "ωB97M(2)": -44.6, "CCSD(T)": -44.7}, "spread_across_methods_in_powers_of_ten": 2.5, "in_ωB97M-V": {"set_by": "the products' parting", "ΔH_kJ_per_mol": 552, "log10_of_the_prefactor_of_exp(−ΔH/RT)_per_s": 17.6}}, "300 °C": {"log10_of_the_rate_per_s": {"ωB97M-V": -32.8, "PBE0-D3(BJ)": -31.8, "r²SCAN-D4": -32.4, "ωB97M(2)": -33.8, "CCSD(T)": -33.8}, "spread_across_methods_in_powers_of_ten": 2.0, "in_ωB97M-V": {"set_by": "the products' parting", "ΔH_kJ_per_mol": 552, "log10_of_the_prefactor_of_exp(−ΔH/RT)_per_s": 17.5}}, "400 °C": {"log10_of_the_rate_per_s": {"ωB97M-V": -25.3, "PBE0-D3(BJ)": -24.5, "r²SCAN-D4": -25.0, "ωB97M(2)": -26.2, "CCSD(T)": -26.2}, "spread_across_methods_in_powers_of_ten": 1.7, "in_ωB97M-V": {"set_by": "the products' parting", "ΔH_kJ_per_mol": 552, "log10_of_the_prefactor_of_exp(−ΔH/RT)_per_s": 17.5}}}, "species": [{"species": "Hf(OH)2", "name": "dihydroxohafnium", "formula": "H2HfO2", "spin": "singlet", "spins_tried": ["singlet", "triplet"], "starts_relaxed": {"by the learned potential": 66, "by DFT, until clearly higher": 10}, "in_PBE0-D3(BJ)": {"bonds_to_the_centre": [{"ligand": "OH", "count": 2, "distances_Å": {"Hf–O": 1.893}, "bond_order": 1.12, "relaxed_force_constant_N_per_m": 396, "ligand's_intrinsic_charge_e": -0.36}], "angles_degrees": {"O–Hf–O": [138]}, "centre's_charge_e": {"intrinsic": 0.72, "Bader": 1.4}, "dipole_moment_D": 2.17, "highest_filled_level_eV": -4.93, "orbital_gap_eV": 3.44, "zero_point_energy_kJ_per_mol": 66.0, "entropy_at_298_K_J_per_mol_K": 303, "strongest_harmonic_infrared_bands_[cm⁻¹,km/mol]": [[342, 136], [380, 30], [412, 184], [689, 128], [4008, 445]], "atoms_Å": "Hf 0.000 0.000 0.000; O -0.726 -1.594 -0.719; H -0.685 -2.502 -1.001; O 1.663 0.613 0.665; H 2.583 0.514 0.892"}}, {"species": "Hf(OH)", "name": "hydroxohafnium", "formula": "HHfO", "spin": "doublet", "⟨S²⟩_in_ωB97M-V": 0.763, "spins_tried": ["doublet", "quartet"], "starts_relaxed": {"by the learned potential": 18, "by DFT, until clearly higher": 6}, "in_PBE0-D3(BJ)": {"bonds_to_the_centre": [{"ligand": "OH", "count": 1, "distances_Å": {"Hf–O": 1.857}, "bond_order": 1.29, "relaxed_force_constant_N_per_m": 495, "ligand's_intrinsic_charge_e": -0.3}], "centre's_charge_e": {"intrinsic": 0.3, "Bader": 0.66}, "centre's_intrinsic_spin_population": 1.03, "dipole_moment_D": 1.02, "highest_filled_level_eV": -4.4, "orbital_gap_eV": 3.01, "zero_point_energy_kJ_per_mol": 30.4, "entropy_at_298_K_J_per_mol_K": 265, "strongest_harmonic_infrared_bands_[cm⁻¹,km/mol]": [[172, 178], [735, 49], [4003, 283]], "atoms_Å": "Hf 0.000 0.000 0.000; O -0.364 1.224 -1.349; H -0.552 1.851 -2.040"}}, {"species": "OH", "name": "hydroxyl radical", "formula": "HO", "smiles": "[OH]", "spin": "doublet", "⟨S²⟩_in_ωB97M-V": 0.753}], "notes_on_the_results": {"doubts": ["Hf(OH) has a degenerate ground state, whose spin–orbit lowering (about 17 kJ/mol to first order) is treated only roughly, and may be missed in part or wholly. Every method shares that error."]}, "run_times": ["search over shapes, conformers and spins, with the learned potential OrbMol-v2, 3 runs (2 to 5 atoms): 14 to 39 s each on 4 vCPUs (AMD EPYC, Intel Xeon).", "PBE0-D3(BJ) relaxations and vibrations, in the DFT code, 3 runs (2 to 5 atoms): 5 to 1,467 s each on 4 vCPUs (AMD EPYC).", "single points in four functionals, with PBE0's charges and bond orders, in the DFT code, 3 runs (2 to 5 atoms): 8 to 229 s each on 4 vCPUs (AMD EPYC).", "PBE0 single points without and with spin–orbit coupling, in the DFT code, 3 runs (2 to 5 atoms): 4 to 37 s each on 4 vCPUs (AMD EPYC).", "CCSD(T) in a triple-zeta basis, and MP2 in a quadruple-zeta one, in the DFT code, 2 runs (3 to 5 atoms): 29 to 48 s each on 8 vCPUs (AMD EPYC).", "CCSD(T) in a triple-zeta basis, and MP2 in a quadruple-zeta one, in the DFT code (2 atoms): 3 s on 4 vCPUs (AMD EPYC).", "PBE0-D3(BJ) single points of the two unrelaxed fragments, in the DFT code (3 atoms): 27 s on 4 vCPUs (AMD EPYC)."]}